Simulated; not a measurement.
{"formula": "Na2InPuBr8", "space_group": "P2/m", "property": "electric field gradients and quadrupole couplings", "method": {"name": "r²SCAN+U (U = 1 eV on Pu)", "program": "dft", "known_error": "In our tests on 74 crystals, none a known magnet or with a U, 83 quadrupole couplings lay typically 10% from the measured ones, but small ones can be far off, and in four salts with nearly degenerate d orbitals Fe's Mössbauer splittings were mostly 1.6 to 3 times too large."}, "notes": ["The gradients are for atoms at rest. Vzz is the tensor's principal value of largest size. A coupling is the size of eQVzz/h, for the isotope's tabulated quadrupole moment Q (Stone, IAEA, INDC(NDS)-0833, 2021). A site's number counts its element's sites in the structure's order.", "Spin–orbit coupling is left out, which can move the gradients at and beside In and Pu. In our tests it moved some heavy elements' by next to nothing, and Bi's in Bi₂Se₃ by over half.", "The gradients are those of the magnetic state, whose order, uneven filling of the orbitals or slight distortion can give a site a gradient or an asymmetry that the structure's symmetry forbids. Where it makes a site's atoms differ, the largest is given. An NQR line leaves out the hyperfine field of that order, which would split it.", "The remaining notes are on the crystal's structure and ground state.", "With spin–orbit coupling a gap in r²SCAN+U is usually too narrow, so it needn't be nearer the real one than the gap without.", "r²SCAN+U can choose the wrong magnetic order, or give one to a crystal that really has none."], "caution": "Some of these results are doubtful; see the notes after them.", "structure": {"cell": {"a": 6.625, "b": 8.552, "c": 6.876, "beta": 93.58}, "sites": [["Na", "2i", 0, 0.2439, 0], ["In", "1g", 0.5, 0, 0.5], ["Pu", "1h", 0.5, 0.5, 0.5], ["Br", "2m", 0.2608, 0, 0.1803], ["Br", "2n", 0.2398, 0.5, 0.1596], ["Br", "4o", 0.2728, 0.2351, 0.651]], "relaxed_in": "r²SCAN+U (U = 1 eV on Pu)", "starting_structure": "a calculated one from the Alexandria database"}, "values": {"sites": {"Na": {"Vzz_1e21_V_per_m2": 0.65, "asymmetry": 0.24, "isotope": "23Na", "quadrupole_coupling_size_MHz": 1.64, "highest_NQR_line_MHz": 0.828}, "In": {"Vzz_1e21_V_per_m2": -7.97, "asymmetry": 0.17, "isotope": "115In", "quadrupole_coupling_size_MHz": 149, "highest_NQR_line_MHz": 24.7}, "Pu": {"Vzz_1e21_V_per_m2": null}, "Br1": {"Vzz_1e21_V_per_m2": 35.6, "asymmetry": 0.17, "Vzz_axis": "towards a neighbouring In", "isotope": "79Br", "quadrupole_coupling_size_MHz": 266, "highest_NQR_line_MHz": 134}, "Br2": {"Vzz_1e21_V_per_m2": 9.94, "asymmetry": 0.39, "Vzz_axis": "towards a neighbouring Pu", "isotope": "79Br", "quadrupole_coupling_size_MHz": 74.2, "highest_NQR_line_MHz": 38.0}, "Br3": {"Vzz_1e21_V_per_m2": -20.7, "asymmetry": 0.94, "Vzz_axis": "at 89° to its shortest bond (to In)", "isotope": "79Br", "quadrupole_coupling_size_MHz": 155, "highest_NQR_line_MHz": 87.9}}}, "ground_state": {"method": "r²SCAN+U", "program": "dft", "energy_above_hull_meV_per_atom": 36, "magnetic_order": "antiferromagnetic", "kind_of_order_is_decided_in_this_method": false}, "notes_on_the_results": {"notes": ["In 10²¹ V/m², Vzz comes out as +30.6 (asymmetry 0.92) at Pu. That isn't given as a value, since the f shell may be partly filled, and this calculation can't be relied on for which of its orbitals are filled.", "By Löwdin's projections, Br1's p orbital along the axis of Vzz holds 1.63 electrons, and the two across it 1.94 each on average; Br2's p orbital along the axis of Vzz holds 1.76 electrons, and the two across it 1.87 each on average; Br3's p orbital along the axis of Vzz holds 1.90 electrons, and the two across it 1.74 each on average. These counts move charge from anions to cations, so they compare only between sites with like neighbours, and to about 0.03 electron. In our tests such counts followed large changes of a gradient, but not always those of about 10%.", "Where the asymmetry is near 1, Vzz's sign and axis say little.", "The remaining notes are on the crystal's structure and ground state.", "The ground state's moments on plutonium are the spins alone, without the orbital moments that spin–orbit coupling brings. The real moments on plutonium, and their order, may be quite different, or they may vanish.", "The magnetic order is undecided, since the lowest states are too close to rank with confidence.", "The electrons with a U may settle in several states, and this is the lowest that a search found in this cell."]}, "run_times": {"this_property": ["r²SCAN+U single point with electric field gradients (24 atoms, 54 k-points, spin-polarised): 37 s on 16 vCPUs (Intel Xeon).", "r²SCAN+U single point (24 atoms, 54 k-points, spin-polarised): 59 s on 16 vCPUs (Intel Xeon).", "Together these used 26 vCPU-minutes."]}}